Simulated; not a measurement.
{"formula": "MgPdZn2", "space_group": "I4/mmm", "property": "orbital make-up of the electronic states", "method": {"name": "r²SCAN, with Löwdin's projections of the states", "program": "our DFT code", "known_error": "In our tests on 61 crystals, our DFT code and VASP agreed within 0.05 eV on a centre and 1 point on a share nine times in ten, but another choice of orbitals often changes a share by 10 to 60% of itself, and typically moves a centre by 0.1 eV, or by 0.3 for an early metal's d and 0.7 for a metal's p."}, "notes": ["Our DFT code projects the states on free atoms' orbitals, made orthogonal by Löwdin's method, and our own script averages over energy, so counts and shares are approximate.", "A shell's centre is the mean energy of the middle 80% of its filled states, over all its element's atoms, and its marks are the means around their 10% and 90% points. Its count includes its share of the bonds, so a formally empty shell has one too.", "In our tests against measurement (in arXiv:1505.05245 and arXiv:2007.11150), r²SCAN put the d states of Zn and Cd 1.6 to 3.2 eV too high.", "Energies are from the Fermi level, and states are counted down to −12 eV, or −17 for Zn 3d. A shell may have gaps between its marks, so its centre is a mean and needn't be a level. Weight in a distant band can pull a mark far out, and the centre too.", "Densities of states are of both spins, and are converged to about 5%, except beside narrow peaks and in dips. Those at the Fermi level are averaged over about 0.1 eV, so beside a steep edge they take in its tail."], "caution": "Some of these results are doubtful; see the notes after them.", "values": {"filled_shells": {"Pd 4d": {"electrons_per_atom": 9.6, "centre_eV": -3.51, "lower_mark_eV": -4.9, "upper_mark_eV": -2.4}, "Zn 3d": {"electrons_per_atom": 10.0, "centre_eV": -7.68, "lower_mark_eV": -8.1, "upper_mark_eV": -7.3}}, "states_at_the_fermi_level_per_eV_per_atom": 0.2, "mean_states_per_eV_per_atom_in_ranges_from_the_fermi_level": {"−1.5 to 0 eV": 0.29, "−0.3 to 0 eV": 0.22, "0 to 0.3 eV": 0.19, "0 to 1.5 eV": 0.22}, "shares_at_the_fermi_level_percent": {"Pd 4d": 12, "Zn 3d": 1, "the rest": 87}, "states_at_the_fermi_level_per_eV_per_atom_of_its_element": {"Pd 4d": 0.1, "Zn 3d": 0.004}}, "structure": {"cell": {"a": 3.796, "c": 8.197}, "sites": [["Mg", "2a", 0, 0, 0], ["Pd", "2b", 0, 0, 0.5], ["Zn", "4d", 0, 0.5, 0.25]], "relaxed_in": "r²SCAN", "starting_structure": "a calculated one from the Open Quantum Materials Database"}, "ground_state": {"method": "r²SCAN", "program": "our DFT code", "energy_above_hull_meV_per_atom": 19, "magnetic_order": "none"}, "notes_on_the_results": {"notes": ["Within 1.5 eV of the Fermi level the density of states, per eV and atom and averaged over about 0.1 eV, is highest (0.34) at +1.35 eV. Within 1.5 eV of the Fermi level it is lowest (0.18) at +0.75 eV.", "The rest of the states lies in shells that aren't named, such as most elements' outer s, or in no orbital, as between the atoms. At the Fermi level it is so large that the named shells are a poor description. Most metals' empty p shells aren't projected on, so their neighbours' counts and shares take in part of that weight."]}, "run_times": {"this_property": ["Our DFT code, r²SCAN single point with density of states (4 atoms, 10×10×10 k-mesh, 19×19×19 k-mesh for the density of states): 26 s on 4 vCPUs (AMD EPYC)."]}}